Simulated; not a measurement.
{"formula": "C15H14N4O", "space_group": "P2_1", "property": "effective masses", "method": {"name": "r²SCAN+rVV10 without spin–orbit coupling or phonons, as the bare bands' conductivity masses, averaged over each edge's carriers at 300 K", "program": "The DFT code and BoltzTraP2 26.3.1", "known_error": "We have no test on crystals of molecules or on bands as narrow as its electrons', whose masses depend strongly on the functional, and whose real carriers often hop as small polarons."}, "notes": ["A carrier's mass is the harmonic mean over directions.", "The distance to the next band is the least at one k-point, among the states within 0.1 eV of the edge.", "Coordinates of k are in the reciprocal axes of the conventional cell.", "The remaining notes are on the crystal's structure and ground state.", "In a crystal of molecules, the gap in r²SCAN+rVV10 was typically 35 to 45% narrower than by G₀W₀ in our tests."], "caution": "The crystal's structure or ground state is in some doubt; see the notes after the results.", "structure": {"cell": {"a": 8.621, "b": 9.027, "c": 8.956, "beta": 110.04}, "sites": [["C", "2a", -0.0517, -0.0017, 0.6194], ["C", "2a", 0.0949, 0.5, 0.9902], ["C", "2a", 0.0047, 0.4636, 0.8349], ["C", "2a", 0.1223, 0.9009, -0.0738], ["C", "2a", 0.0312, 0.4698, 0.1111], ["C", "2a", 0.1497, 0.8925, 0.2063], ["C", "2a", 0.2098, 0.8631, 0.0822], ["C", "2a", 0.2329, 0.8548, 0.372], ["C", "2a", 0.3244, 0.2578, 0.7527], ["C", "2a", 0.3784, 0.7862, 0.4402], ["C", "2a", 0.4028, 0.3426, 0.6739], ["C", "2a", 0.3959, 0.1936, 0.1565], ["C", "2a", 0.3997, 0.2208, 0.3085], ["C", "2a", 0.5073, 0.6114, 0.3024], ["C", "2a", 0.4383, 0.702, 0.8342], ["H", "2a", -0.1336, 0.0567, 0.5162], ["H", "2a", 0.1763, 0.8793, 0.8357], ["H", "2a", 0.3295, 0.8129, 0.1064], ["H", "2a", 0.0541, 0.4912, 0.7418], ["H", "2a", -0.0418, 0.8815, 0.5905], ["H", "2a", -0.0711, 0.5484, 0.3427], ["H", "2a", 0.2142, 0.5532, 0.0206], ["H", "2a", 0.1677, 0.8815, 0.453], ["H", "2a", 0.2312, 0.2919, 0.8009], ["H", "2a", 0.2893, 0.1673, 0.0547], ["H", "2a", 0.3963, 0.4581, 0.6424], ["H", "2a", 0.3031, 0.2264, 0.359], ["H", "2a", 0.4325, 0.5182, 0.3114], ["H", "2a", 0.3885, 0.6836, -0.0722], ["O", "2a", 0.1244, 0.5124, 0.26], ["N", "2a", 0.3373, 0.7327, 0.6878], ["N", "2a", 0.3814, 0.1143, 0.7672], ["N", "2a", 0.4384, 0.7442, 0.6012], ["N", "2a", 0.4889, 0.7479, 0.3611]], "relaxed_in": "r²SCAN+rVV10", "starting_structure": "a measured one from the Crystallography Open Database"}, "values": {"electron_mass_mₑ": 5.8, "electron_masses_by_direction_mₑ": {"along b": 3.0, "at 13° from [101]": 6.3, "at 15° from [10−1]": 33}, "electron_density_of_states_mass_mₑ": 5.8, "effective_density_of_conduction_states_at_300_K_per_cm3": 3.5e+20, "conduction_bottom_at": "zone-boundary point k = (0.5, 0, 0)", "distance_to_the_next_conduction_band_eV": 0.1, "hole_mass_mₑ": 2.9, "hole_masses_by_direction_mₑ": {"along [101]": 1.4, "along b": 4.0, "at 3° from [10−1]": 13}, "hole_density_of_states_mass_mₑ": 3.3, "effective_density_of_valence_states_at_300_K_per_cm3": 1.5e+20, "valence_top_at": "Γ", "distance_to_the_next_valence_band_eV": 0.07}, "ground_state": {"method": "r²SCAN+rVV10", "program": "dft", "energy_above_hull_meV_per_atom": 270, "magnetic_order": "none"}, "notes_on_the_results": {"notes": ["The remaining notes are on the crystal's structure and ground state.", "The crystal's relaxation moved far from the starting structure.", "Its cell's a ends 17% longer than in the measured structure from which it began, which is beyond the usual error."]}, "run_times": {"this_property": ["r²SCAN+rVV10 single point with band energies, 6 runs (68 atoms, 16 k-points): from 13 s (bands at 1 k-point) to 2.0 min (bands at 320 k-points) on 16 vCPUs (AMD EPYC), summing to 5.9 min.", "BoltzTraP2, band interpolation and Boltzmann transport (68 atoms, 4 bands, 471 irreducible k-points): 3 s on 4 vCPUs (Intel Xeon).", "Together these used 95 vCPU-minutes."]}}